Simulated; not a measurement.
{"formula": "BaCuPd2F8", "space_group": "P-1", "property": "electronic permittivity and Born charges", "method": {"name": "HSE06 perturbation theory, with the ions held, on the structure from r²SCAN, in its magnetic order", "program": "dft", "known_error": "In our tests of HSE06 on 15 magnetic insulators, beside four in which it gave no value or didn't finish, the electronic permittivity was typically 6% from the measured one, and no crystal's mean error was much over 10%, except in two compounds of Eu, whose values were 20 and 51% too high."}, "notes": ["The indices and the reflectance, at normal incidence, hold well below the gap and above the vibrations, and the polarisability is by Clausius and Mossotti's relation. A single permittivity is a mean over directions, and the single index and the reflectance follow from the mean electronic permittivity. The principal indices are listed lowest first, and the birefringence is their spread.", "Tensors have x along a and y in the plane of a and b, and a Born tensor is that of the atom at its site's listed position, with a row for each direction of the field. An element's sites are numbered in the structure's order.", "The structure's stability wasn't tested in HSE06.", "The remaining notes are on the crystal's structure and ground state.", "r²SCAN can choose the wrong magnetic order, or give one to a crystal that really has none."], "caution": "Some of these results are doubtful; see the notes after them.", "structure": {"cell": {"a": 4.52, "b": 4.954, "c": 8.015, "alpha": 85.32, "beta": 91.62, "gamma": 86.61}, "sites": [["Ba", "1a", 0, 0, 0], ["Cu", "1b", 0, 0, 0.5], ["Pd", "2i", 0.4344, 0.4876, 0.2839], ["F", "2i", 0.1103, 0.7676, 0.3183], ["F", "2i", 0.2228, 0.7649, 0.7435], ["F", "2i", 0.3151, 0.23, 0.4684], ["F", "2i", 0.4594, 0.2643, 0.9066]], "relaxed_in": "r²SCAN", "starting_structure": "a calculated one from the Alexandria database"}, "values": {"electronic_permittivity": 2.69, "refractive_index": 1.64, "principal_refractive_indices": [1.555, 1.674, 1.687], "birefringence": 0.133, "reflectance_below_the_gap": 0.059, "electronic_polarisability_Å3_per_formula_unit": 15.3, "electronic_permittivity_tensor": [[2.68, -0.08, -0.18], [-0.08, 2.74, -0.12], [-0.18, -0.12, 2.64]], "born_charges_e": [{"site": "Ba", "mean": 2.83, "tensor": [[2.97, -0.12, -0.29], [-0.07, 2.47, -0.01], [-0.22, -0.19, 3.06]]}, {"site": "Cu", "mean": 2.38, "tensor": [[2.41, 0.06, -0.17], [0.38, 2.62, 0.16], [-0.37, 0.03, 2.11]]}, {"site": "Pd", "mean": 1.87, "tensor": [[1.79, -0.5, -0.64], [-0.6, 2.13, -0.65], [-0.59, -0.57, 1.68]]}, {"site": "F1", "mean": -1.12, "tensor": [[-1.0, 0.65, 0.17], [0.6, -1.34, -0.28], [0.17, -0.26, -1.0]]}, {"site": "F2", "mean": -1.15, "tensor": [[-1.36, 0.69, 0.13], [0.66, -1.16, -0.12], [0.08, -0.12, -0.92]]}, {"site": "F3", "mean": -1.06, "tensor": [[-1.02, -0.57, 0.28], [-0.57, -1.12, 0.42], [0.32, 0.44, -1.04]]}, {"site": "F4", "mean": -1.15, "tensor": [[-1.09, -0.23, 0.29], [-0.24, -1.06, 0.55], [0.32, 0.59, -1.31]]}]}, "ground_state": {"method": "r²SCAN", "program": "dft", "energy_above_hull_meV_per_atom": 63, "magnetic_order": "antiferromagnetic"}, "notes_on_the_results": {"notes": ["Where the gap without exact exchange is narrow or closed, as it is here, HSE06's electronic permittivity can be far off.", "The remaining notes are on the crystal's structure and ground state.", "Without a U, the gap in r²SCAN of a compound with moments on an open d shell can be several times too narrow."]}, "run_times": {"this_property": ["HSE06 single point (24 atoms, 24 k-points, spin-polarised): 93 s on 16 vCPUs (Intel Xeon).", "HSE06 DFPT permittivity and Born charges with their ground state (24 atoms, 24 k-points, further k-points of its own for the field's response, spin-polarised): 22 min on 32 vCPUs (Intel Xeon).", "Together these used 12 vCPU-hours."]}}